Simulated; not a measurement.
{"step": "Ti(N(CH3)2)3(Cp)* + H* → Ti(N(CH3)2)3* + CpH*", "abbreviations": {"CpH": "cyclopentadiene, C5H6", "Cp": "cyclopentadienyl, C5H5"}, "face": "TiSi(210)", "about": "Part of a network of reactions for the thermal atomic layer deposition of TiSi on itself. The slab was cut from the crystal at rev-vdW-DF2's lattice (a = 6.520, b = 3.632, c = 4.994 Å), and is 8.2 Å thick, with its lowest 56% of atoms held and Si outermost. In rev-vdW-DF2 it had the lowest surface energy of 38 endings of 9 low-index faces that aren't polar, each in its smallest cell, at chemical potentials midway between those of the film's equilibria with its two neighbouring solids. In rev-vdW-DF2's tests of this slab with Cl, CO and an adatom, a finer k-mesh than the energies' moved an energy of adsorption by up to 0.005 eV (0.3%), a wider cell (where the site was the same) by 0.006 eV (0.4%), and more held layers by 0.03 eV (1.6%), where the percentages are of those energies' mean size.", "method": "Plane-wave PAW DFT in our DFT code. rev-vdW-DF2 made the structures and vibrations, from starts that learned potentials proposed, and r²SCAN+rVV10, optB88-vdW and RPBE are single points on those structures. optB88-vdW is close kin to rev-vdW-DF2, so their agreement shows little, and RPBE has no dispersion, so it binds large fragments too weakly. A star marks what is adsorbed. Each fragment is alone in its cell on a clean face, where a film that grows is crowded and rough. Energies are electronic, with no zero-point energy unless they say so. The slab is Ti64Si64, with its lowest 72 atoms held, in a cell of 1.95 nm² by 30 Å, with a dipole correction. Its k-mesh is 2×2 shifted for structures and 2×2 shifted for energies, which are extrapolated from a Gaussian smearing of 0.2 eV. Each energy had a search for lower electronic states. rev-vdW-DF2's also tested for a magnet, and the other methods have spin only where it found one. Wavenumbers are with the slab held still, so by the reduced mass the stretch of a bond to one of its atoms is too low, by up to about half where that atom is much the lighter. Reactants and products are each at their lowest found, and apart, from runs that aren't among those timed here. For a metal complex that any cycle doses, a whole silane, H2, O2, O3 and N2O, that is only among the forms in which it lands from the gas. Atoms count as bonded within 1.22 times the sum of their covalent radii plus 0.1 Å, and hollows of different stacking aren't told apart.", "search": "The learned potential PET-MAD began 64 scans, and refined the lowest. Another learned potential climbed from 32 copies of the lowest tops. DFT tried 2 of the lowest paths, and a lower one may exist. Moves between sites and conformers are taken to be faster than the step. One calculator jumped between all these structures, which is the likely cause of any warning on its trajectory's energy.", "known_errors": ["Against 15 barriers of small molecules on Ru, Rh, Ir and NiAl, derived from measurements (three are those of functionals that match molecular beams, one of them RPBE), the mean absolute error was 0.41 eV (46% of the mean size) in rev-vdW-DF2, 0.50 (55%) in r²SCAN+rVV10, 0.35 (39%) in optB88-vdW and 0.16 (18%) in RPBE. On average rev-vdW-DF2 put the 7 from the gas 0.56 eV (77%) too low, the 5 splittings on the surface 0.29 eV (31%) too low and the 3 recombinations 0.28 eV (22%) too high. In rev-vdW-DF2, 29 differences between them of over 0.2 eV (0.87 on average) were 58% off, and 86% had the right sign. So rev-vdW-DF2 missed our pass mark (0.2 eV and 25%, with differences under 50% off and 85% right in sign). RPBE met it. Trends between faces are barely tested. No measured case had a halogen, a precursor or a large ligand, or was on Mo or a silicide.", "In all 26 whole reactions that were checked against tabulated enthalpies (of metal halides, carbonyls and RuO₄), all four methods put the way from the gaseous precursor to the film too far uphill, by a mean 1.6 to 1.9 eV a molecule (47% to 57% of the mean size). Their spread doesn't show this error, and how it's shared among the steps is unknown.", "A random 162 steps were searched again on PET-MAD alone, about three times as hard and from another seed. In rev-vdW-DF2 its top was over 0.1 eV lower (about 14% of a typical barrier) in 24, and that much higher in 11. Only 10 of the lower ones were converged saddles that lead to the products, and those were at most 0.5 eV lower.", "As a test of the program alone, VASP made r²SCAN+rVV10 single points on the same structures for 1099 steps of smaller fragments without spin. Its barriers differed from our DFT code's by a mean 0.004 eV (0.6% of their mean size), and by at most 0.03."], "outcome": "On the lowest proposed path DFT couldn't converge this step's saddle, so the barrier is only an estimate, which may be too high or too low. The top is no stationary point: DFT relaxed it with its reacting coordinates held where PET-MAD's path was highest, and with springs on any other bond within the adsorbate that was about to part. Its distances from the slab were held too, as a first relaxation slid away from that point or was otherwise unsound. ", "reaction_energy_eV": {"rev-vdW-DF2": -0.97, "r²SCAN+rVV10": -0.92, "optB88-vdW": -0.83, "RPBE": -0.1, "range": "0.87 eV, 123% of their mean size (0.14 eV without RPBE)", "signs": "agree"}, "in_rev-vdW-DF2": {"apart": {"Ti(N(CH3)2)3(Cp)*": "H to 1 Ti", "H*": "H to 1 Si and 2 Ti", "Ti(N(CH3)2)3*": "Ti to 2 Si and 2 Ti; N to 1 Ti (×2)", "CpH*": "C to 1 Ti (×2); C to 2 Ti; C to 1 Si and 1 Ti"}, "at_the_top": {"bonds_to_the_slab_Å": {"C33–Ti(s)": [2.51], "C35–Ti(s)": [2.47], "H39–Ti(s)": [1.89, 1.9, 2.03, 2.06]}, "own_bonds_Å": {"Ti1–N6": 1.9, "C2–N6": 1.45, "N6–C7": 1.46, "Ti1–N15": 1.89, "C11–N15": 1.45, "N15–C16": 1.45, "Ti1–N24": 1.9, "C20–N24": 1.45, "N24–C25": 1.45, "C29–C31": 1.4, "C31–C33": 1.42, "Ti1–C35": 2.56, "C33–C35": 1.42, "Ti1–C37": 2.4, "C29–C37": 1.42, "C35–C37": 1.45}, "bader_charge_e": -0.57, "bader_charges_e": {"Ti1": 1.9, "C2": 0.35, "N6": -1.1, "C7": 0.33, "C11": 0.31, "N15": -1.11, "C16": 0.34, "C20": 0.32, "N24": -1.1, "C25": 0.35, "C29": -0.05, "C31": -0.06, "C33": -0.17, "C35": -0.29, "C37": -0.27}, "work_function_eV": {"clean": 4.58, "with_it": 3.48}, "d_band_centre_of_the_bonded_atoms_when_clean_eV": 1.04, "largest_move_of_a_slab_atom_Å": 0.23, "wavenumbers_cm-1": "19 30 37 42 44 51 57 78 89 96 104 105 120 123 126 145 163 185 185 192 201 206 225 244 257 262 299 312 314 320 347 351 363 550 555 579 584 588 700 739 742 765 806 818 829 869 931 940 948 975 978 987 1033 1036 1037 1042 1043 1052 1053 1056 1093 1099 1100 1105 1132 1140 1143 1226 1233 1235 1239 1260 1312 1331 1369 1382 1386 1396 1406 1407 1408 1412 1415 1419 1420 1428 1430 1433 1435 1438 1440 1449 1451 1458 2786 2851 2865 2867 2872 2878 2892 2902 2907 2908 2908 2915 2948 2960 2991 3023 3028 3029 3036 3072 3112 3121 3132", "structure_Å": "Ti1 0.00 0.00 3.95; C2 -0.31 1.70 6.44; H3 -0.48 1.23 7.43; H4 0.19 2.66 6.62; H5 -1.29 1.89 5.99; N6 0.48 0.83 5.59; C7 1.77 0.54 6.20; H8 1.65 0.07 7.19; H9 2.36 -0.14 5.57; H10 2.37 1.46 6.33; C11 -1.60 2.18 3.16; H12 -1.99 2.36 2.13; H13 -0.57 2.57 3.21; H14 -2.22 2.79 3.84; N15 -1.66 0.77 3.49; C16 -3.02 0.25 3.52; H17 -3.52 0.39 2.54; H18 -3.62 0.79 4.28; H19 -3.03 -0.82 3.77; C20 -0.92 -2.68 3.36; H21 -1.31 -2.10 2.51; H22 -0.19 -3.41 2.96; H23 -1.77 -3.25 3.79; N24 -0.32 -1.83 4.37; C25 0.11 -2.57 5.53; H26 0.50 -1.90 6.31; H27 0.90 -3.31 5.27; H28 -0.74 -3.14 5.97; C29 2.94 0.67 2.89; H30 3.47 1.57 3.21; C31 3.47 -0.62 2.85; H32 4.47 -0.92 3.19; C33 2.51 -1.50 2.28; H34 2.55 -2.58 2.33; C35 1.38 -0.71 1.92; H36 0.41 -1.10 1.59; C37 1.64 0.65 2.33; H38 1.10 1.54 1.98; H39 -1.91 -1.74 -1.63; Ti(s) 2.63 -1.05 -0.19; Ti(s) -2.67 -2.94 -3.11; Ti(s) -1.59 -0.02 -2.67; Ti(s) -0.26 -2.26 -0.84; Ti(s) -3.36 -1.90 -0.42"}}, "notes": ["Ti(N(CH3)2)3(Cp)* is taken as it lands from the gas, with no full bond from its Ti to the slab. A form with one may be much lower, and may be the one in which it lands on another face.", "Whatever has over nine atoms other than H is in a wider cell than the rest. Each energy is taken against its own cell's clean slab."], "run_times": ["a search for a fragment's poses with the learned potential PET-MAD (166 atoms): 2,695 s on 16 vCPUs (Intel Xeon).", "a search for a step's saddles with the learned potential PET-MAD (167 atoms): 5,876 s on 16 vCPUs (Intel Xeon).", "rev-vdW-DF2 search for a saddle and its ends in our DFT code, with the learned potential PET-MAD choosing the steps (167 atoms): 15,567 s on 16 vCPUs (Intel Xeon).", "rev-vdW-DF2 relaxation of a slab in our DFT code (128 atoms): 98 s on 16 vCPUs (AMD EPYC).", "rev-vdW-DF2 single point on a slab in our DFT code, with a search for lower electronic states, 3 runs (128 to 167 atoms): 55 to 821 s each on 16 vCPUs (AMD EPYC).", "r²SCAN+rVV10 single point on a slab in our DFT code, with a search for lower electronic states, 2 runs (128 to 167 atoms): 267 to 596 s each on 16 vCPUs (AMD EPYC, Intel Xeon).", "optB88-vdW single point on a slab in our DFT code, with a search for lower electronic states, 2 runs (128 to 167 atoms): 70 to 84 s each on 16 vCPUs (AMD EPYC).", "RPBE single point on a slab in our DFT code, with a search for lower electronic states, 2 runs (128 to 167 atoms): 132 to 221 s each on 16 vCPUs (Intel Xeon).", "searches for saddles and their ends with a learned potential, and not DFT (167 atoms): 30 s on one shared H100.", "rev-vdW-DF2 relaxation of a held top in our DFT code, with the learned potential PET-MAD choosing the steps (167 atoms): 340 s on 16 vCPUs (Intel Xeon).", "rev-vdW-DF2 force constants of an adsorbate by finite differences in our DFT code, 7 runs (167 atoms): 999 to 3,348 s each on 16 vCPUs (AMD EPYC, Intel Xeon)."]}